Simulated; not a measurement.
{"series": "Wet etching by water, with 3 further water molecules: Si–NH₂, with NH₂ or NHSiH₃ on the centre", "what_changes": "the number of NHSiH₃ groups on the centre", "about": "These values are gathered from the members' own records, and the series may have further members that aren't given here. A pair of members is compared in the methods that have both. The methods disagree on it if two put it in opposite orders, each by more than any stated margin, and it's otherwise too close to tell if one is within that margin. Signs are counted likewise. A percentage is null where the mean size is within the margin. Agreement between methods doesn't show that they're right.", "quantities": [{"quantity": "the free-energy barrier at 25 °C, in kJ/mol, as the largest rise from the separate reactants, their complex or an intermediate", "methods_and_checks": ["Each cluster is a free molecule, whose name gives the bond that breaks after a dash, or as atoms 1 and 2 of its SMILES, and one step's rate isn't a film's etch rate. The functionals' values are def2-TZVPD single points by PySCF 2.15.1, in SMD water unless another continuum is named, on B3LYP-D4's structures, which a learned potential proposed, and with B3LYP-D4's vibrations. Any CCSD(T) is Psi4 1.11's DLPNO, with MP2's correction to the basis limit and ωB97M-V's solvation. The separate reactants are the cluster alone, and the etchant with its waters, each at 1 mol/L but for water, which is pure. Every method's barrier is along the path whose top is the lowest found by ωB97M-V, though it may start from a minimum beside that path, and every method's highest free energy is on that same path, which needn't be the lowest by the other methods. These calculations missed their check against measurements. ωB97M-V's barriers are 13 kJ/mol (17%) off on average for molecules in water, and order 49 of 53 clearly different pairs rightly, but its differences are about as far off as the measured ones are large. Against films' etch rates it's 27 kJ/mol (30%) off for Si, Ge and their compounds, and 44 (54%) too low for metals' oxides. It orders only 24 of 35 clear pairs of films rightly, and wrongly makes nitride faster than silica in dilute HF, and Ge slower than Si in H₂O₂."], "members": [{"member": "Si(NH₂)₃–NH₂", "note": "Associative.", "ωB97M-V": 74.8, "PBE0-D3(BJ)": 69.7, "r²SCAN-D4": 62.8, "LC-ωPBE-D3(BJ)": 72.1, "CCSD(T)": 83.5, "ωB97M-V in C-PCM": 78.3}, {"member": "Si(NHSiH₃)(NH₂)₂–NH₂", "note": "Associative.", "ωB97M-V": 78.0, "PBE0-D3(BJ)": 72.5, "r²SCAN-D4": 66.3, "LC-ωPBE-D3(BJ)": 74.9, "ωB97M-V in C-PCM": 81.0}, {"member": "Si(NHSiH₃)₂(NH₂)–NH₂", "note": "Associative.", "ωB97M-V": 81.8, "PBE0-D3(BJ)": 74.7, "r²SCAN-D4": 69.7, "LC-ωPBE-D3(BJ)": 76.8, "CCSD(T)": 91.8, "ωB97M-V in C-PCM": 85.0}, {"member": "Si(NHSiH₃)₃–NH₂", "note": "Associative.", "ωB97M-V": 89.0, "PBE0-D3(BJ)": 80.9, "r²SCAN-D4": 76.0, "LC-ωPBE-D3(BJ)": 85.3, "CCSD(T)": 97.3, "ωB97M-V in C-PCM": 94.1}], "agreement": {"margin": 4.0, "all methods": {"on_each_member's_sign": {"agree": 4, "disagree": 0}, "on_each_pair's_order": {"agree": 4, "disagree": 0, "too_close_to_tell": 2}}, "PBE0-D3(BJ) against ωB97M-V": {"on_each_member's_sign": {"agree": 4, "disagree": 0}, "on_each_pair's_order": {"agree": 4, "disagree": 0, "too_close_to_tell": 2}, "mean_difference": -6.45, "mean_absolute_difference_as_percent_of_the_mean_size": 8.0, "mean_absolute_difference_in_changes_between_members_as_percent_of_their_mean_size": 22.8}, "r²SCAN-D4 against ωB97M-V": {"on_each_member's_sign": {"agree": 4, "disagree": 0}, "on_each_pair's_order": {"agree": 4, "disagree": 0, "too_close_to_tell": 2}, "mean_difference": -12.2, "mean_absolute_difference_as_percent_of_the_mean_size": 15.1, "mean_absolute_difference_in_changes_between_members_as_percent_of_their_mean_size": 8.6}, "LC-ωPBE-D3(BJ) against ωB97M-V": {"on_each_member's_sign": {"agree": 4, "disagree": 0}, "on_each_pair's_order": {"agree": 4, "disagree": 0, "too_close_to_tell": 2}, "mean_difference": -3.62, "mean_absolute_difference_as_percent_of_the_mean_size": 4.5, "mean_absolute_difference_in_changes_between_members_as_percent_of_their_mean_size": 16.2}, "ωB97M-V in C-PCM against ωB97M-V": {"on_each_member's_sign": {"agree": 4, "disagree": 0}, "on_each_pair's_order": {"agree": 4, "disagree": 0, "too_close_to_tell": 2}, "mean_difference": 3.7, "mean_absolute_difference_as_percent_of_the_mean_size": 4.6, "mean_absolute_difference_in_changes_between_members_as_percent_of_their_mean_size": 14.2}, "CCSD(T) against ωB97M-V": {"on_each_member's_sign": {"agree": 3, "disagree": 0}, "on_each_pair's_order": {"agree": 3, "disagree": 0}, "mean_difference": 9.0, "mean_absolute_difference_as_percent_of_the_mean_size": 11.0, "mean_absolute_difference_in_changes_between_members_as_percent_of_their_mean_size": 12.0}}}, {"quantity": "the path's highest free energy above the separate reactants at 25 °C, in kJ/mol", "methods_and_checks": ["Each cluster is a free molecule, whose name gives the bond that breaks after a dash, or as atoms 1 and 2 of its SMILES, and one step's rate isn't a film's etch rate. The functionals' values are def2-TZVPD single points by PySCF 2.15.1, in SMD water unless another continuum is named, on B3LYP-D4's structures, which a learned potential proposed, and with B3LYP-D4's vibrations. Any CCSD(T) is Psi4 1.11's DLPNO, with MP2's correction to the basis limit and ωB97M-V's solvation. The separate reactants are the cluster alone, and the etchant with its waters, each at 1 mol/L but for water, which is pure. Every method's barrier is along the path whose top is the lowest found by ωB97M-V, though it may start from a minimum beside that path, and every method's highest free energy is on that same path, which needn't be the lowest by the other methods. These calculations missed their check against measurements. ωB97M-V's barriers are 13 kJ/mol (17%) off on average for molecules in water, and order 49 of 53 clearly different pairs rightly, but its differences are about as far off as the measured ones are large. Against films' etch rates it's 27 kJ/mol (30%) off for Si, Ge and their compounds, and 44 (54%) too low for metals' oxides. It orders only 24 of 35 clear pairs of films rightly, and wrongly makes nitride faster than silica in dilute HF, and Ge slower than Si in H₂O₂."], "members": [{"member": "Si(NH₂)₃–NH₂", "ωB97M-V": 74.8, "PBE0-D3(BJ)": 69.7, "r²SCAN-D4": 62.8, "LC-ωPBE-D3(BJ)": 72.1, "CCSD(T)": 83.5, "ωB97M-V in C-PCM": 78.3}, {"member": "Si(NHSiH₃)(NH₂)₂–NH₂", "ωB97M-V": 78.0, "PBE0-D3(BJ)": 72.5, "r²SCAN-D4": 66.3, "LC-ωPBE-D3(BJ)": 74.9, "ωB97M-V in C-PCM": 81.0}, {"member": "Si(NHSiH₃)₂(NH₂)–NH₂", "ωB97M-V": 81.8, "PBE0-D3(BJ)": 74.7, "r²SCAN-D4": 69.7, "LC-ωPBE-D3(BJ)": 76.8, "CCSD(T)": 91.8, "ωB97M-V in C-PCM": 85.0}, {"member": "Si(NHSiH₃)₃–NH₂", "ωB97M-V": 89.0, "PBE0-D3(BJ)": 80.9, "r²SCAN-D4": 76.0, "LC-ωPBE-D3(BJ)": 85.3, "CCSD(T)": 97.3, "ωB97M-V in C-PCM": 94.1}], "agreement": {"margin": 4.0, "all methods": {"on_each_member's_sign": {"agree": 4, "disagree": 0}, "on_each_pair's_order": {"agree": 4, "disagree": 0, "too_close_to_tell": 2}}, "PBE0-D3(BJ) against ωB97M-V": {"on_each_member's_sign": {"agree": 4, "disagree": 0}, "on_each_pair's_order": {"agree": 4, "disagree": 0, "too_close_to_tell": 2}, "mean_difference": -6.45, "mean_absolute_difference_as_percent_of_the_mean_size": 8.0, "mean_absolute_difference_in_changes_between_members_as_percent_of_their_mean_size": 22.8}, "r²SCAN-D4 against ωB97M-V": {"on_each_member's_sign": {"agree": 4, "disagree": 0}, "on_each_pair's_order": {"agree": 4, "disagree": 0, "too_close_to_tell": 2}, "mean_difference": -12.2, "mean_absolute_difference_as_percent_of_the_mean_size": 15.1, "mean_absolute_difference_in_changes_between_members_as_percent_of_their_mean_size": 8.6}, "LC-ωPBE-D3(BJ) against ωB97M-V": {"on_each_member's_sign": {"agree": 4, "disagree": 0}, "on_each_pair's_order": {"agree": 4, "disagree": 0, "too_close_to_tell": 2}, "mean_difference": -3.62, "mean_absolute_difference_as_percent_of_the_mean_size": 4.5, "mean_absolute_difference_in_changes_between_members_as_percent_of_their_mean_size": 16.2}, "ωB97M-V in C-PCM against ωB97M-V": {"on_each_member's_sign": {"agree": 4, "disagree": 0}, "on_each_pair's_order": {"agree": 4, "disagree": 0, "too_close_to_tell": 2}, "mean_difference": 3.7, "mean_absolute_difference_as_percent_of_the_mean_size": 4.6, "mean_absolute_difference_in_changes_between_members_as_percent_of_their_mean_size": 14.2}, "CCSD(T) against ωB97M-V": {"on_each_member's_sign": {"agree": 3, "disagree": 0}, "on_each_pair's_order": {"agree": 3, "disagree": 0}, "mean_difference": 9.0, "mean_absolute_difference_as_percent_of_the_mean_size": 11.0, "mean_absolute_difference_in_changes_between_members_as_percent_of_their_mean_size": 12.0}}}, {"quantity": "the free energy of the whole reaction with the neutral reagent, between separate molecules with no explicit water at 25 °C, in kJ/mol", "methods_and_checks": ["Each cluster is a free molecule, whose name gives the bond that breaks after a dash, or as atoms 1 and 2 of its SMILES, and one step's rate isn't a film's etch rate. The functionals' values are def2-TZVPD single points by PySCF 2.15.1, in SMD water unless another continuum is named, on B3LYP-D4's structures, which a learned potential proposed, and with B3LYP-D4's vibrations. Any CCSD(T) is Psi4 1.11's DLPNO, with MP2's correction to the basis limit and ωB97M-V's solvation. The separate reactants are the cluster alone, and the etchant with its waters, each at 1 mol/L but for water, which is pure.", "Against eight measured equilibria, ωB97M-V's net reactions are 28 kJ/mol (109%) too favourable for the four in which HF replaces a borate's OH, and 6 (47%) off on average for the rest."], "members": [{"member": "Si(NH₂)₃–NH₂", "ωB97M-V": -51.2, "PBE0-D3(BJ)": -48.8, "r²SCAN-D4": -53.6, "LC-ωPBE-D3(BJ)": -48.7, "CCSD(T)": -50.5, "ωB97M-V in C-PCM": -54.9}, {"member": "Si(NHSiH₃)(NH₂)₂–NH₂", "ωB97M-V": -50.9, "PBE0-D3(BJ)": -47.8, "r²SCAN-D4": -52.9, "LC-ωPBE-D3(BJ)": -47.8, "CCSD(T)": -50.2, "ωB97M-V in C-PCM": -55.9}, {"member": "Si(NHSiH₃)₂(NH₂)–NH₂", "ωB97M-V": -49.8, "PBE0-D3(BJ)": -46.9, "r²SCAN-D4": -51.9, "LC-ωPBE-D3(BJ)": -47.0, "CCSD(T)": -48.9, "ωB97M-V in C-PCM": -56.0}, {"member": "Si(NHSiH₃)₃–NH₂", "ωB97M-V": -50.5, "PBE0-D3(BJ)": -47.7, "r²SCAN-D4": -52.7, "LC-ωPBE-D3(BJ)": -47.5, "CCSD(T)": -50.1, "ωB97M-V in C-PCM": -55.2}], "agreement": {"margin": 4.0, "all methods": {"on_each_member's_sign": {"agree": 4, "disagree": 0}, "on_each_pair's_order": {"agree": 0, "disagree": 0, "too_close_to_tell": 6}}, "PBE0-D3(BJ) against ωB97M-V": {"on_each_member's_sign": {"agree": 4, "disagree": 0}, "on_each_pair's_order": {"agree": 0, "disagree": 0, "too_close_to_tell": 6}, "mean_difference": 2.8, "mean_absolute_difference_as_percent_of_the_mean_size": 5.5, "mean_absolute_difference_in_changes_between_members_as_percent_of_their_mean_size": null}, "r²SCAN-D4 against ωB97M-V": {"on_each_member's_sign": {"agree": 4, "disagree": 0}, "on_each_pair's_order": {"agree": 0, "disagree": 0, "too_close_to_tell": 6}, "mean_difference": -2.18, "mean_absolute_difference_as_percent_of_the_mean_size": 4.3, "mean_absolute_difference_in_changes_between_members_as_percent_of_their_mean_size": null}, "LC-ωPBE-D3(BJ) against ωB97M-V": {"on_each_member's_sign": {"agree": 4, "disagree": 0}, "on_each_pair's_order": {"agree": 0, "disagree": 0, "too_close_to_tell": 6}, "mean_difference": 2.85, "mean_absolute_difference_as_percent_of_the_mean_size": 5.6, "mean_absolute_difference_in_changes_between_members_as_percent_of_their_mean_size": null}, "CCSD(T) against ωB97M-V": {"on_each_member's_sign": {"agree": 4, "disagree": 0}, "on_each_pair's_order": {"agree": 0, "disagree": 0, "too_close_to_tell": 6}, "mean_difference": 0.675, "mean_absolute_difference_as_percent_of_the_mean_size": 1.3, "mean_absolute_difference_in_changes_between_members_as_percent_of_their_mean_size": null}, "ωB97M-V in C-PCM against ωB97M-V": {"on_each_member's_sign": {"agree": 4, "disagree": 0}, "on_each_pair's_order": {"agree": 0, "disagree": 0, "too_close_to_tell": 6}, "mean_difference": -4.9, "mean_absolute_difference_as_percent_of_the_mean_size": 9.7, "mean_absolute_difference_in_changes_between_members_as_percent_of_their_mean_size": null}}}]}